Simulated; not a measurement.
{"formula": "KPtF6", "space_group": "R-3", "property": "relaxed structure and formation energy", "method": {"name": "r²SCAN", "program": "our DFT code", "known_error": "On oxides and halides in our tests, it missed measured formation enthalpies by 0.07 eV per atom and volumes by 1% on average. Its competing phases and elements may have used one too. Put on one zero, their energies agreed within 0.13 meV per atom in nine of ten, but about one magnetic run in fifty ended in another state."}, "notes": ["A learned potential took the relaxation's first steps, and DFT finished it. No distortion of lower symmetry was looked for, except any that an order of spins or orbitals brings, so the crystal may be unstable against one.", "The values with spin–orbit coupling rest on a further run, with no atom moved and the spins started along c. All the others leave it out. In our tests on six compounds, our DFT code and VASP differed by 0.01 eV per atom on average in the coupling's effect on the formation energy.", "The hull is built from a list of measured and predicted phases of these elements, in the same method. Most of those were relaxed by a learned potential and then loosely by DFT, which in a few left the potential's cell as it was.", "In our tests the cohesive energies of 22 transition metals missed by 0.4 eV per atom on average, and a compound carries its elements' errors in proportion.", "The states at the Fermi level are averaged over about 0.1 eV.", "The formation energy is relative to bcc K, fcc Pt and F₂ molecules.", "Its two gaps alone don't show whether spin–orbit coupling has inverted the bands.", "Without a U, r²SCAN can turn an insulating oxide or halide with moments into a metal.", "The magnetic orders were compared without spin–orbit coupling, which is strong on Pt, and can change which is lowest.", "r²SCAN can give a metal moments that are too large, or that the real one lacks, and can choose the wrong order."], "caution": "Some of these results are doubtful; see the notes after them.", "values": {"formation_energy_eV_per_atom": -1.932, "energy_above_hull_meV_per_atom": 0, "cohesive_energy_eV_per_atom": 3.41, "band_gap_eV": 0.0, "states_at_fermi_level_per_eV_per_atom": 0.76, "unenhanced_sommerfeld_coefficient_mJ_per_K2_per_mol_of_atoms": 1.79, "density_g_per_cm3": 5.03, "volume_Å3_per_atom": 14.36, "magnetic_order": "ferromagnetic", "kind_of_order_is_decided_in_this_method": false, "net_moment_μB_per_formula_unit": 1.0, "formation_energy_with_spin_orbit_eV_per_atom": -1.977, "band_gap_with_spin_orbit_eV": 0.23, "dimensions_of_bonding": 3, "is_polar": false, "nearest_neighbours_Å": {"Pt–F": 1.9, "K–F": 2.83}, "neighbours": {"K": "12 F (6 at 2.83 and 6 at 2.95 Å) [KF₁₂ cuboctahedron]", "Pt": "6 F at 1.90 Å [PtF₆ octahedron]", "F": "1 Pt at 1.90 Å and 2 K at 2.83 and 2.95 Å"}, "shortest_distances_of_other_pairs_Å": {"K–Pt": 3.64}, "lowest_mixture_of_other_formulas": [{"formula": "K2PtF6", "space_group": "P-3m1", "share_of_atoms": 0.562, "formation_energy_eV_per_atom": -2.384, "structure_is_from": "the Materials Project"}, {"formula": "PtF6", "space_group": "Pnma", "share_of_atoms": 0.438, "formation_energy_eV_per_atom": -1.229, "structure_is_from": "the Materials Project"}], "energy_above_that_mixture_meV_per_atom": -54}, "structure": {"cell": {"a": 7.391, "c": 7.287}, "sites": [["K", "3a", 0, 0, 0], ["Pt", "3b", 0, 0, 0.5], ["F", "18f", 0.0599, 0.2301, 0.6545]], "relaxed_in": "r²SCAN", "before_relaxation": {"source": "a calculated one from the Materials Cloud three-dimensional crystals database, as copied in the data set Massive Atomic Diversity", "space_group": "R-3", "cell": {"a": 7.47, "c": 7.362}, "sites": [["K", "3a", 0, 0, 0], ["Pt", "3b", 0, 0, 0.5], ["F", "18f", 0.0654, 0.2294, 0.6537]]}}, "notes_on_the_results": {"notes": ["In a separate calculation of its elastic constants at 0 K, a strain lowered the structure's energy, so it came out mechanically unstable. These values are for it undistorted.", "Another structure of this formula, one built by analogy with a form of LiPtF₆, in space group R-3 too but with its atoms arranged differently, lies 25 meV per atom above the crystal.", "The magnetic order is undecided, since the lowest states are too close to rank with confidence.", "The Pt ions lie on a symmetry axis and, by a rough count from the net moment, may have their d level partly filled. Uniform strains that split it led to no clearly lower state, but no run started from a Jahn–Teller distortion that alternates from ion to ion. So r²SCAN could have missed a gap that needs such a distortion, or an order of the orbitals or charges."]}, "run_times": {"relaxation_and_ground_state": ["Our DFT code, r²SCAN single point, 8 runs (8 atoms): from 7 s (250 k-points, light settings) to 11 s (160 k-points, spin-polarised, light settings) on 4 vCPUs (AMD EPYC), summing to 71 s.", "Our DFT code, r²SCAN single point, 5 runs (spin-polarised): from 9 s (8 atoms, 896 k-points) to 31 s (16 atoms, 448 k-points) on 16 vCPUs, summing to 98 s.", "Our DFT code, r²SCAN relaxation, 2 runs (spin-polarised): 14 s (8 atoms, 320 k-points, 7 steps) and 88 s (16 atoms, 180 k-points, 12 steps) on 16 vCPUs.", "Our DFT code, r²SCAN single point (16 atoms, 5×5×5 k-mesh, spin-polarised, light settings): 11 s on 16 vCPUs (AMD EPYC).", "Our DFT code, r²SCAN single point with band energies, 2 runs (8 atoms, 896 k-points, spin-polarised): 7 s (bands at 32 k-points) and 17 s (bands at 342 k-points) on 16 vCPUs (AMD EPYC).", "Our DFT code, r²SCAN single point with density of states (8 atoms, 160 k-points, 1,280-point k-mesh for the density of states, spin-polarised): 10 s on 16 vCPUs (AMD EPYC).", "Our DFT code, r²SCAN+SOC single point with density of states (8 atoms, 160 k-points, 1,280-point k-mesh for the density of states): 37 s on 16 vCPUs (AMD EPYC).", "Our DFT code, r²SCAN+SOC single point with band energies, 2 runs (8 atoms, 160 k-points): 20 s (bands at 16 k-points) and 35 s (with a search for the band edges over many further k-points) on 16 vCPUs (AMD EPYC).", "Together these used 95 vCPU-minutes."]}}